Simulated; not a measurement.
{"formula": "Ac3AuSiS7", "space_group": "P6_3", "property": "electric field gradients and quadrupole couplings", "method": {"name": "r²SCAN+rVV10", "program": "dft", "known_error": "These runs use's own PAW data, which differ from the ground state's."}, "notes": ["The gradients are for atoms at rest. Vzz is the tensor's principal value of largest size. A coupling is the size of eQVzz/h, for the isotope's tabulated quadrupole moment Q (Stone, IAEA, INDC(NDS)-0833, 2021). A site's number counts its element's sites in the structure's order.", "Spin–orbit coupling is left out, which can move the gradients at and beside Au. In our tests it moved some heavy elements' by next to nothing, and Bi's in Bi₂Se₃ by over half.", "We haven't compared a gradient at Ac with measurement, so the known error doesn't cover it.", "The remaining notes are on the crystal's structure and ground state.", "The gap in r²SCAN+rVV10 is typically 20 to 30% too narrow, by our tests.", "With spin–orbit coupling a gap in r²SCAN+rVV10 is usually too narrow, so it needn't be nearer the real one than the gap without."], "caution": "Some of these results are doubtful; see the notes after them.", "values": {"sites": {"Au": {"Vzz_1e21_V_per_m2": 35.7, "asymmetry": 0.0, "Vzz_axis": "along c", "isotope": "197Au", "quadrupole_coupling_size_MHz": 473, "highest_NQR_line_MHz": 236}, "Ac": {"Vzz_1e21_V_per_m2": 17.9, "asymmetry": 0.98}, "Si": {"Vzz_1e21_V_per_m2": -0.78, "asymmetry": 0.0}, "S1": {"Vzz_1e21_V_per_m2": 9.79, "asymmetry": 0.0, "isotope": "33S", "quadrupole_coupling_size_MHz": 16.4, "highest_NQR_line_MHz": 8.21}, "S2": {"Vzz_1e21_V_per_m2": 7.71, "asymmetry": 0.31, "isotope": "33S", "quadrupole_coupling_size_MHz": 12.9, "highest_NQR_line_MHz": 6.57}, "S3": {"Vzz_1e21_V_per_m2": 10.6, "asymmetry": 0.04, "isotope": "33S", "quadrupole_coupling_size_MHz": 17.8, "highest_NQR_line_MHz": 8.92}}}, "structure": {"cell": {"a": 10.696, "c": 5.95}, "sites": [["Au", "2a", 0, 0, 0], ["Ac", "6c", 0.1198, 0.3588, 0.0175], ["Si", "2b", "1/3", "2/3", 0.6013], ["S", "2b", "1/3", "2/3", 0.2465], ["S", "6c", 0.0845, 0.2596, 0.5094], ["S", "6c", 0.1226, 0.594, 0.7361]], "relaxed_in": "r²SCAN+rVV10", "starting_structure": "a guess, made by putting other elements into another crystal's structure, and relaxing or resizing it with learned potentials"}, "ground_state": {"method": "r²SCAN+rVV10", "program": "dft", "energy_above_hull_meV_per_atom": 0, "magnetic_order": "none"}, "notes_on_the_results": {"notes": ["By Löwdin's projections in the DFT code, Au's d orbitals hold 9.65 electrons, and dxy + dx²−y² − (dxz + dyz)/2 − dz² is −0.09, with z along the axis of Vzz. These counts move charge from anions to cations, so they compare only between sites with like neighbours, and to about 0.03 electron. A positive imbalance makes Vzz more positive, but uneven p orbitals, which aren't counted, often outweigh it.", "The gradient at Au is less sure than the known error says. Those of linear gold(I) were 11 to 38% too small, and those of square-planar gold(III) up to 1.9 mm/s off, most of all where the measured one is near zero.", "Where the asymmetry is near 1, Vzz's sign and axis say little."]}, "run_times": {"this_property": ["r²SCAN+rVV10 single point with electric field gradients (24 atoms, 112 k-points): 93 s on 4 vCPUs (Intel Xeon).", "r²SCAN+rVV10 single point (24 atoms, 112 k-points): 55 s on 16 vCPUs (Intel Xeon).", "Together these used 21 vCPU-minutes."]}}